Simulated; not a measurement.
{"material": "amorphous InPrO₃ on GaN", "family": "amorphous insulators on GaN and silicon carbide", "design": {"channel": "GaN", "host": "In", "guest": "Pr", "share": 0.5, "nitrogen": 0}, "what": "band alignment of amorphous InPrO₃ on GaN(0001)", "method": "The line-up is the mean of 10 stacks in r²SCAN, and the insulator's edges are the median of 6 vibrating cells in dielectric-dependent PBE0. All were quenched with the learned potential PET-MAD. The channel's edges are HSE06's, with spin–orbit coupling. The code is our DFT code, but for the channel's lattice and spin–orbit shift and the permittivity, which are VASP's. The interfaces are abrupt, with no interlayer. A stack has a gap if r²SCAN gives it over 0.3 eV at its one k-point. The others are averaged in, and the barriers are unsound if they are the majority. The optical permittivity is from r²SCAN in VASP.", "check_against_measurements": {"summary": "Barriers for holes were compared with 18 photoemission values from three groups, mostly of simple oxides on GaN. A change of insulator within one group's values was 0.63 eV off, against 1.03 eV for predicting no change, but among the metal oxides alone it was hardly better than predicting no change. Barriers for electrons failed the same check (1.6 eV off, no better than no change), and oxynitrides, the interface's own dipole and the other properties are unchecked.", "properties": {"barrier for holes": {"bar": "missed, with an error in a change of 0.63 eV, where 0.5 was allowed and predicting no change gives 1.03", "least_change_taken_as_resolved": "0.65 eV"}}, "failed": {"barrier for electrons": "an error in a change of 1.63 eV, against a bar of 0.50 and 1.60 for predicting no change"}}, "known_limit": "Against 12 measured cases on GaN and SiC, ten of this method's conduction edges were within about 0.8 eV, as often high as low. MgO's was about 3 eV too low, and that of an oxide of Al and Ti 1.5 eV too high. So a change in the barrier for electrons between insulators was no better than predicting none. Where our DFT code holds a lanthanide's 4f shell in the core, it uses pslibrary's PAW files with an added f projector. That projector was set by agreement with VASP, so a repeat in VASP isn't wholly independent.", "caveats": ["The learned potential treated Pr as La. DFT has Pr with its 4f shell in the core, so the edges leave out any 4f levels.", "By our own rule, a cell is partly crystallised if its cations' strongest Bragg peak is over half a perfect crystal's. Glassy ones have 0.15 to 0.4 of it, and some lie between.", "The hybrid's gaps of these glasses can miss those of real films by about 2 eV either way. Silica's is 9.9 eV against a measured 8.9 (Afanas'ev and Stesmans, 2000), and MgO's barriers on GaN are 2.3 eV for holes and 0.1 for electrons, against a measured 1.2 and 2.8 (Supardan and colleagues, 2019)."], "percent_of_stacks_with_a_gap": 100.0, "channel_gap_ev": 3.154, "values": {"electron_barrier_ev": -0.337, "hole_barrier_ev": 1.013, "insulator_gap_ev": 3.83, "density_g_cm3": 6.467, "optical_permittivity": 4.159}, "standard_errors_of_sampling": {"electron_barrier_ev": 0.143, "hole_barrier_ev": 0.122, "insulator_gap_ev": 0.092, "density_g_cm3": 0.016, "optical_permittivity": 0.018}, "partly_crystallised_but_counted_with_the_rest": {"stacks": "0 of 10", "cells_of_the_glass": "1 of 6"}, "definitions": "The barrier for holes is the channel's valence edge less the insulator's, and that for electrons is the insulator's conduction edge less the channel's. By our own rule, the glass's valence edge passes over one filled level for every 20 anions, which in oxides usually puts it 0.2 to 0.7 eV under the highest, and with nitrogen can put it further. Its conduction edge passes over up to as many empty levels that are spread over fewer than ten atoms.", "run_times": ["r²SCAN and HSE06 on the channel's crystal in our DFT code (4 atoms): 11 s on 16 vCPUs (Intel Xeon).", "melt, quench and vibrations of the glass with PET-MAD, 6 runs (105 atoms): 906 to 2,257 s each on 4 vCPUs (AMD EPYC, Intel Xeon).", "r²SCAN relaxation of the glass in our DFT code, 6 runs (105 atoms): 140 to 1,167 s each on 16 vCPUs (AMD EPYC, Intel Xeon).", "levels of the glass in our DFT code, once with HSE06 and twice with dielectric-dependent PBE0, 6 runs (105 atoms): 323 to 586 s each on 16 vCPUs (AMD EPYC, Intel Xeon).", "melt and quench of the insulator on the channel with PET-MAD, 10 runs (287 atoms): 722 to 1,549 s each on 16 vCPUs (AMD EPYC, Intel Xeon).", "r²SCAN relaxation of the stack in our DFT code, 10 runs (377 atoms): 422 to 838 s each on 16 vCPUs (AMD EPYC, Intel Xeon)."]}